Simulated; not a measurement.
{"formula": "Ba4Ca3", "space_group": "I4/mmm", "property": "Bader charges", "method": {"name": "r²SCAN, with Bader's analysis of the density", "program": "our DFT code", "known_error": "In our tests on over 100 crystals, our DFT code's and VASP's mean charges of an element differed by 0.01 e in the median, and by about 0.3 e at most, in perchlorates, where our DFT code's match a calculation with all the electrons."}, "notes": ["Sites are numbered by element in the order of the structure's list, and are given only where an element's atoms differ by 0.05 e or more.", "A Bader charge is not an oxidation state: in a salt it's usually smaller, and in an alloy it also counts how the atoms share the space.", "Our own script averages the atoms' charges, and gives any maximum of the density on a bond between two like atoms of a non-metal or metalloid to those atoms."], "caution": "Some of these results are doubtful; see the notes after them.", "structure": {"cell": {"a": 4.795, "c": 34.493}, "sites": [["Ba", "4e", 0, 0, 0.2925], ["Ba", "4e", 0, 0, 0.4309], ["Ca", "2a", 0, 0, 0], ["Ca", "4e", 0, 0, 0.1384]], "relaxed_in": "r²SCAN", "starting_structure": "a calculated one from the Alexandria database"}, "values": {"mean_charges_e": null}, "ground_state": {"method": "r²SCAN", "program": "our DFT code", "energy_above_hull_meV_per_atom": 14, "magnetic_order": "none", "kind_of_order_is_decided_in_this_method": false}, "notes_on_the_results": {"notes": ["A run for this analysis departs from the ground state's: a moment differs by 0.35 μB. So one of the two isn't converged, or they are in different states. For that reason its figures, which follow, don't count as the crystal's values.", "Bader charges, in e, as each element's mean: Ba +0.50 and Ca −0.67.", "Where an element's atoms differ, their charges by site are: Ba1 +0.41, Ba2 +0.59, Ca1 −0.59 and Ca2 −0.70.", "The atoms' regions have mean volumes, in Å³, of: Ba 50.6 and Ca 64.7.", "The remaining notes are on the crystal's structure and ground state.", "No moments are counted, by the atomic spheres and the net moment, but the run that gives the ground state's energy is spin-polarised, which the real crystal may not be. Its spin density's absolute value adds up to 0.50 μB per atom. Other results here may be for a state without spin. A rougher run with a net moment of 1 μB held in the primitive cell lay 27 meV per atom lower, so a state with moments probably lies lower."]}, "run_times": {"this_property": ["Our DFT code, r²SCAN single point with Bader charges (7 atoms, 200 k-points, spin-polarised): 8.5 min on 4 vCPUs (AMD EPYC)."]}}